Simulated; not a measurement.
{"formula": "La3CoAlS7", "space_group": "P6_3", "property": "a calculation that gave no result", "of": {"calculation": "the electrons' response", "settings": {"functional": "hse06"}}, "method": {"name": "the electrons' response in HSE06, for the crystal as relaxed in r²SCAN", "program": "dft"}, "notes": ["The remaining notes are on the crystal's structure and ground state.", "r²SCAN can choose the wrong magnetic order, or give one to a crystal that really has none."], "caution": "The crystal's structure or ground state is in some doubt; see the notes after the results.", "structure": {"cell": {"a": 10.153, "c": 6.127}, "sites": [["La", "6c", 0.1438, 0.3742, 0], ["Co", "2a", 0, 0, 0.292], ["Al", "2b", "1/3", "2/3", 0.4225], ["S", "2b", "1/3", "2/3", 0.7845], ["S", "6c", 0.0891, 0.2271, 0.5612], ["S", "6c", 0.1003, 0.5792, 0.2786]], "relaxed_in": "r²SCAN", "starting_structure": "a calculated one from the Materials Project"}, "ground_state": {"method": "r²SCAN", "program": "dft", "energy_above_hull_meV_per_atom": 7, "magnetic_order": "antiferromagnetic"}, "notes_on_the_results": {"notes": ["It was stopped before it finished.", "The remaining notes are on the crystal's structure and ground state.", "In its magnetic order, a distortion shifts atoms by up to 0.04 Å, which is averaged out in the structure that is given.", "Without a U, the gap in r²SCAN of a compound with moments on an open d shell can be several times too narrow."]}, "run_times": {"this_calculation": ["HSE06 single point (48 atoms, 9 k-points, spin-polarised): 2.6 min on 16 vCPUs (AMD EPYC).", "HSE06 DFPT permittivity and Born charges with their ground state, unfinished (48 atoms, 9 k-points, spin-polarised): 10 h on 32 vCPUs (AMD EPYC).", "Together these used 321 vCPU-hours."]}}